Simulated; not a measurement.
{"formula": "Y3Bi2As", "space_group": "I4/mmm", "property": "plasma frequency and Fermi velocity", "method": {"name": "r²SCAN+rVV10", "program": "The DFT code and BoltzTraP2 26.3.1", "known_error": "In our tests on 28 metals, its plasma frequencies missed the measured ones by 13% in the median and were mostly too high, most of all in the magnets Fe and FeSn, at 1.7 and 2.6 times the measured."}, "notes": ["BoltzTraP2 interpolated the bands from 712 irreducible k-points. The sums over the Fermi surface are at 300 K, without spin–orbit coupling. The plasma frequency is Drude's, unscreened. All electrons are taken to have one mean free path λ, which isn't calculated. Correlations that make electrons heavier are left out."], "structure": {"cell": {"a": 4.345, "c": 18.38}, "sites": [["Y", "2a", 0, 0, 0], ["Y", "4e", 0, 0, 0.3434], ["Bi", "4e", 0, 0, 0.1689], ["As", "2b", 0, 0, 0.5]], "relaxed_in": "r²SCAN+rVV10", "starting_structure": "a calculated one from the Alexandria database"}, "values": {"plasma_frequency_eV": 1.82, "rms_fermi_velocity_1e5_m_per_s": 5.73, "resistivity_times_mean_free_path_1e-16_ohm_m2": 87.9, "lowest_plasma_frequency_eV": 1.77, "highest_plasma_frequency_eV": 1.9, "resistivity_times_mean_free_path_along_best_axis_1e-16_ohm_m2": 79.2, "resistivity_times_mean_free_path_along_worst_axis_1e-16_ohm_m2": 92.9}, "ground_state": {"method": "r²SCAN+rVV10", "program": "dft", "energy_above_hull_meV_per_atom": 51, "magnetic_order": "none"}, "notes_on_the_results": {"notes": ["The plasma frequency is 1.77 eV in the ab plane and 1.90 along c, with a root mean square of 1.82. On their own k-mesh, these sums have 0.11 states per eV and atom at the Fermi level.", "The resistivity times λ is 92.9 × 10⁻¹⁶ Ω m² in the ab plane and 79.2 along c, with a harmonic mean of 87.9."]}, "run_times": {"this_property": ["r²SCAN+rVV10 single point with band energies, 2 runs (6 atoms, 243 k-points): 11 s (bands at 60 k-points) and 16 s (bands at 108 k-points) on 4 vCPUs (Intel Xeon).", "r²SCAN+rVV10 single point with band energies, 5 runs (6 atoms, 243 k-points): from 5 s (bands at 320 k-points) to 10 s (bands at 712 k-points) on 16 vCPUs, summing to 37 s.", "BoltzTraP2, band interpolation and Boltzmann transport, 4 runs (6 atoms, 5 bands): from 3 s (108 irreducible k-points) to 6 s (712 irreducible k-points) on 4 vCPUs (AMD EPYC), summing to 17 s.", "Together these used 13 vCPU-minutes."]}}